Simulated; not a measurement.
{"formula": "K2Pd3PtSe6", "space_group": "R-3m", "property": "Bader charges", "method": {"name": "r²SCAN+rVV10, with Bader's analysis of the density", "program": "our DFT code", "known_error": "In our tests on over 100 crystals, our DFT code's and VASP's mean charges of an element differed by 0.01 e in the median, and by about 0.3 e at most, in perchlorates, where our DFT code's match a calculation with all the electrons."}, "notes": ["A Bader charge is not an oxidation state: in a salt it's usually smaller, and in an alloy it also counts how the atoms share the space.", "Our own script averages the atoms' charges, and gives any maximum of the density on a bond between two like atoms of a non-metal or metalloid to those atoms.", "The values leave out spin–orbit coupling.", "The remaining notes are on the crystal's structure and ground state.", "The gap in r²SCAN+rVV10 is typically 20 to 30% too narrow, by our tests.", "With spin–orbit coupling a gap in r²SCAN+rVV10 is usually too narrow, so it needn't be nearer the real one than the gap without."], "values": {"mean_charges_e": {"K": 0.82, "Pd": 0.11, "Pt": 0.17, "Se": -0.36}, "mean_basin_volumes_Å3": {"K": 21.8, "Pd": 20.1, "Pt": 17.5, "Se": 29.2}}, "structure": {"cell": {"a": 7.302, "c": 19.274}, "sites": [["K", "6c", 0, 0, 0.2997], ["Pd", "9d", 0.5, 0, 0.5], ["Pt", "3b", 0, 0, 0.5], ["Se", "18h", 0.1633, 0.8367, 0.0993]], "relaxed_in": "r²SCAN+rVV10", "starting_structure": "a calculated one from the Open Quantum Materials Database"}, "ground_state": {"method": "r²SCAN+rVV10", "program": "our DFT code", "energy_above_hull_meV_per_atom": 0, "magnetic_order": "none"}, "run_times": {"this_property": ["Our DFT code, r²SCAN+rVV10 single point with Bader charges (12 atoms, 5×5×5 k-mesh): 23 s on 4 vCPUs (AMD EPYC)."]}}